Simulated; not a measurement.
{"formula": "BaWO2F4", "space_group": "P2/c", "property": "effective masses", "method": {"name": "r²SCAN without spin–orbit coupling or phonons, as the bare bands' conductivity masses, averaged over each edge's carriers at 300 K", "program": "The DFT code and BoltzTraP2 26.3.1"}, "notes": ["A carrier's mass is the harmonic mean over directions.", "The distance to the next band is the least at one k-point, among the states within 0.1 eV of the edge.", "A density-of-states mass gives the effective density of states at 300 K, and can lie under the conductivity mass where a band isn't parabolic.", "Spin–orbit coupling on its heavy atoms can change the masses markedly.", "Values are capped at 50 mₑ. A heavier mass is only rough, and the interpolation's noise can make it far too light.", "Coordinates of k are in the reciprocal axes of the conventional cell.", "The remaining notes are on the crystal's structure and ground state.", "In a wide-gap oxide of Ti, V, Nb, Ta, Mo or W, the gap in r²SCAN is typically 0 to 15% below the measured edge of absorption, by our tests."], "caution": "Some of these results are doubtful; see the notes after them.", "structure": {"cell": {"a": 14.068, "b": 5.036, "c": 19.414, "beta": 133.37}, "sites": [["Ba", "4g", 0.22, 0.0456, 0.112], ["Ba", "4g", 0.2782, 0.0385, 0.892], ["W", "4g", 0.039, 0.4651, 0.8898], ["W", "4g", 0.4641, 0.4444, 0.8516], ["O", "4g", 0.0756, 0.2947, 0.1474], ["O", "4g", 0.1286, 0.4026, 0.3665], ["O", "4g", 0.3846, 0.417, 0.2418], ["O", "4g", 0.4192, 0.3235, 0.0681], ["F", "4g", 0.0193, 0.2351, 0.5569], ["F", "4g", 0.0712, 0.2398, 0.718], ["F", "4g", 0.1567, 0.127, 0.9469], ["F", "4g", 0.1682, 0.4388, 0.5229], ["F", "4g", 0.3353, 0.4413, 0.3548], ["F", "4g", 0.332, 0.1273, 0.7827], ["F", "4g", 0.4265, 0.2049, 0.6433], ["F", "4g", 0.4871, 0.2099, 0.5413]], "relaxed_in": "r²SCAN", "starting_structure": "a calculated one from the Open Quantum Materials Database"}, "values": {"electron_mass_mₑ": 28, "electron_masses_by_direction_mₑ": {"along c": 20, "normal to the bc plane": 28, "along b": 43}, "electron_density_of_states_mass_mₑ": 11, "effective_density_of_conduction_states_at_300_K_per_cm3": 9.5e+20, "conduction_bottom_at": "zone-boundary point k = (0.5, 0, 0)", "distance_to_the_next_conduction_band_eV": 0.0, "hole_mass_mₑ": 33, "hole_masses_by_direction_mₑ": {"at 3° from the normal to the bc plane": 16, "along b": 46, "at 3° from c": "over 50"}, "hole_density_of_states_mass_mₑ": 13, "effective_density_of_valence_states_at_300_K_per_cm3": 1.2e+21, "valence_top_at": "Γ", "distance_to_the_next_valence_band_eV": 0.0}, "ground_state": {"method": "r²SCAN", "program": "dft", "energy_above_hull_meV_per_atom": 0, "magnetic_order": "none"}, "notes_on_the_results": {"notes": ["Holes, whose edge lies at Γ: 16.2 mₑ at 3° from the normal to the bc plane, 46.5 along b and 150 at 3° from c, with a harmonic mean of 33.4. Their density-of-states mass, with all bands and valleys, is 13.1 mₑ. At the edge's own wavevector, the next band lies 0.03 eV lower. Among the states within 0.1 eV of the edge, that vertical distance falls to zero.", "The interpolation failed our checks on a uniform k-mesh of 56 points, so these masses are from one of 144, with any finer points near the band edges.", "A check of the slopes at some points suggests that the interpolation makes the electrons about 9% too heavy."], "on_the_method": {"known_error": "We have no test on bands as narrow as its electrons' and holes', whose masses depend strongly on the functional, and whose real carriers often hop as small polarons."}}, "run_times": {"this_property": ["r²SCAN single point with band energies, 9 runs (64 atoms, 12 k-points): from 31 s (bands at 20 k-points) to 9.4 min (bands at 320 k-points) on 16 vCPUs, summing to 39 min.", "BoltzTraP2, band interpolation and Boltzmann transport, 2 runs (64 atoms, 24 bands): 3 s (39 irreducible k-points) and 6 s (393 irreducible k-points) on 4 vCPUs (AMD EPYC).", "Together these used 10 vCPU-hours."]}}